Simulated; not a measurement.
{"material": "amorphous SiO₂/largely crystalline HfO₂ with an oxide layer of 75% Sn and 25% Mg", "family": "dipole layers between amorphous silica and largely crystalline hafnia", "design": {"dopant": "Sn", "codopant": "Mg", "share": 25}, "added_cations_1e14_per_cm2": {"Mg": 1.81, "Sn": 5.44}, "method": "Learned potentials made this structure. NEP89 quenched the two films, and PET-MAD relaxed them, and then, with every mass set to 25 u, melted the middle of the stack at 5000 K, held it at 3200 K for 4.5 ps, cooled it to 1400 K in 9 ps and then to 100 K, and relaxed it. r²SCAN at 500 eV (PAW, Γ point, dipole correction) then relaxed it for up to 12 steps, towards 0.12 eV/Å. Atoms tagged 0 stayed where the potentials put them, and those tagged 2 moved as one body. The undoped stacks' and crystalline oxides' values were calculated beforehand in the DFT code, with the same PAW files. A threshold shift is the vacuum step of a blank, which is the same stack with a layer of HfO₂, less this stack's.", "check_against_measurements": "This method missed its check: for six elements, differences between mean shifts were 0.32 V off, where 0.25 was allowed and predicting no change gives 0.44. That supports a large change's direction, and not its size. The other quantities are unchecked. No measured shift was compared for Sn.", "limits": "There is no silicon channel, gate metal or fixed charge, and the layer was put at the interface by hand. The potentials have no explicit long-range electrostatics. PET-MAD's energies favour large dipoles more than r²SCAN's do, so it probably exaggerates differences between layers. The slab's free faces can set its gap. The melt's height is fixed by an assumed volume for each oxide, which the added thickness mostly repeats.", "note": "This is one small glass. Its step scatters from glass to glass by 0.6 to 1.2 V, depending on the layer, so only the mean of many is a prediction. A state's shares are as the DFT code divides it among the atoms, and another division would give other shares.", "zero_of_the_shifts": "The blank only adds HfO₂ to HfO₂, which should shift nothing, yet its vacuum step lies 0.26 ± 0.05 V from that of the stack with no layer, for an unknown cause. So the zero of these shifts is unsure by about that much, and those from the blank were mostly more negative than the measured ones. This layer's mean shift is negative from the blank and positive from the stack with no layer, so the calculation doesn't show which way it moves a threshold.", "threshold_shift_of_all_cells_V": {"mean": -0.098, "standard_error": 0.077, "cells": 116, "mean_from_the_stack_with_no_layer": 0.179}, "r2SCAN": {"vacuum_step_hafnia_less_silica_eV": 0.71, "slab_gap_eV": 2.345, "highest_filled_state_shares": {"Si": 0.0, "O": 0.95, "Hf": 0.04, "Sn": 0.01, "Mg": 0.01}, "lowest_empty_state_shares": {"Si": 0.45, "O": 0.54, "Hf": 0.0, "Sn": 0.01, "Mg": 0.0}, "threshold_shift_V": -2.103, "largest_force_left_eV_per_angstrom": 0.111, "dopants": {"Mg": {"effective_coordination_number": 4.36, "oxygen_bond_angstrom": 1.996, "share_of_its_oxygens_on_Si": 0.22, "share_of_its_oxygens_on_Hf": 0.78}, "Sn": {"effective_coordination_number": 4.94, "oxygen_bond_angstrom": 2.03, "share_of_its_oxygens_on_Si": 0.22, "share_of_its_oxygens_on_Hf": 0.61}}, "Si_O_Si_bridges": 44, "oxygens_on_one_Si": 7, "O_O_bonds": 0}, "structure_from_the_learned_potentials": {"cell_angstrom": [10.5, 10.5, 29.0], "elements": "Si O O O O O O O O O Si Si O Si O O O O O Si O O Si Si Si O O Si O O O O O Si Si Si Si O O O Si O Si O O Si O Si O O O O O O O Si Si O O Si O Si Si O O Si O O O O O Si Hf Hf O Hf Hf O O O Hf O Hf O O O O O O O O O O O Hf Hf O O O O O O O O O O O Hf O O O Hf O Hf Hf O Hf O O Hf O Hf Hf O O Hf O O Hf O O Hf Hf O Hf O O O Hf O Hf O O Hf O O O O Sn Sn O O Sn O O Sn Sn O Sn Mg O O O O Mg O", "tags": "0100100000001111101000011001101000111101010101101010101100100110000111101112121222122222222111221122211212211212121112121222111221112121111212211111111111111111111111", "positions_angstrom": [[1.001, 0.464, 6.272], [2.368, 6.844, 10.715], [0.733, 9.462, 5.645], [10.414, 1.648, 5.931], [3.639, 8.935, 14.861], [9.079, 9.995, 8.609], [3.467, 5.588, 7.484], [7.79, 6.24, 5.284], [2.524, 7.428, 5.659], [0.857, 7.606, 7.597], [3.625, 1.691, 6.736], [9.263, 5.832, 5.867], [10.16, 2.5, 12.284], [3.112, 10.43, 14.545], [4.705, 2.743, 12.063], [6.697, 4.414, 11.983], [7.634, 6.819, 11.392], [1.061, 4.887, 7.834], [0.898, 8.983, 9.844], [0.24, 6.236, 8.227], [2.949, 3.075, 7.222], [9.174, 3.035, 7.964], [0.988, 7.881, 5.994], [7.88, 5.251, 11.304], [2.756, 5.288, 11.041], [4.939, 6.402, 5.336], [7.831, 2.153, 5.906], [9.749, 2.134, 10.67], [0.027, 6.522, 9.803], [4.55, 7.909, 7.416], [4.652, 0.639, 10.659], [6.599, 3.22, 7.964], [0.977, 0.293, 7.878], [2.572, 4.368, 8.097], [5.189, 4.224, 12.558], [0.122, 10.194, 9.13], [0.097, 4.072, 11.734], [7.324, 9.172, 10.469], [10.41, 6.859, 5.274], [6.048, 6.994, 15.597], [3.802, 6.824, 6.451], [8.199, 2.238, 10.137], [9.294, 2.764, 6.34], [7.892, 4.782, 9.721], [5.089, 1.95, 6.068], [6.455, 7.889, 11.076], [2.856, 4.331, 9.69], [7.906, 3.385, 8.941], [0.016, 3.501, 10.19], [3.947, 0.714, 7.969], [4.062, 0.518, 13.338], [9.305, 6.053, 7.491], [0.005, 0.792, 10.307], [6.349, 5.993, 7.446], [1.541, 4.698, 11.992], [5.046, 1.193, 12.276], [7.565, 9.588, 8.94], [6.233, 4.165, 5.509], [0.338, 7.866, 12.158], [6.339, 5.727, 5.839], [6.504, 0.295, 8.714], [5.015, 0.575, 9.15], [0.908, 7.594, 10.701], [2.498, 0.951, 5.824], [7.126, 8.416, 7.921], [6.422, 2.822, 6.377], [9.533, 4.225, 5.614], [9.315, 4.985, 12.038], [5.635, 7.314, 9.74], [4.16, 5.239, 11.794], [6.59, 0.925, 12.6], [5.906, 7.376, 8.151], [1.757, 3.051, 19.592], [5.48, 2.605, 19.634], [6.959, 6.802, 19.712], [8.78, 6.983, 23.297], [3.57, 10.366, 18.154], [1.776, 8.237, 21.713], [5.185, 0.852, 18.637], [1.78, 0.263, 21.907], [3.529, 9.649, 22.196], [5.279, 8.237, 21.715], [7.812, 2.818, 16.518], [0.032, 5.833, 23.72], [3.529, 3.026, 23.668], [8.779, 5.511, 21.911], [0.029, 8.273, 23.669], [5.278, 2.987, 21.711], [7.025, 3.025, 23.667], [7.028, 8.276, 23.672], [3.53, 0.586, 23.721], [3.418, 9.473, 19.998], [0.114, 1.717, 19.712], [3.395, 6.168, 15.562], [3.529, 4.398, 22.196], [0.029, 9.648, 22.199], [10.306, 9.458, 19.788], [7.156, 1.578, 20.132], [0.03, 3.025, 23.666], [7.028, 0.586, 23.726], [1.78, 2.988, 21.711], [10.398, 6.903, 19.806], [0.084, 4.274, 20.063], [3.53, 5.836, 23.724], [2.393, 1.547, 18.386], [8.778, 8.238, 21.715], [5.281, 0.262, 21.907], [8.561, 8.047, 19.51], [1.524, 6.75, 17.855], [5.278, 5.512, 21.908], [6.448, 3.179, 18.032], [7.029, 9.648, 22.201], [4.242, 8.476, 17.707], [1.781, 6.983, 23.295], [4.982, 7.533, 19.444], [7.122, 4.674, 16.247], [7.13, 5.227, 18.347], [8.778, 0.261, 21.912], [0.523, 1.246, 16.49], [5.28, 1.733, 23.295], [8.732, 6.54, 17.781], [8.779, 1.734, 23.296], [5.279, 6.983, 23.297], [7.028, 5.836, 23.721], [3.632, 3.643, 20.009], [5.01, 5.094, 15.976], [7.11, 4.169, 20.124], [0.03, 0.586, 23.722], [1.78, 1.735, 23.294], [1.304, 3.926, 17.79], [3.287, 6.808, 19.94], [1.668, 7.984, 19.561], [7.028, 4.399, 22.196], [3.963, 3.548, 16.659], [0.03, 4.399, 22.196], [1.562, 10.46, 13.962], [1.647, 9.417, 17.954], [7.083, 9.342, 20.081], [8.752, 2.659, 19.658], [1.782, 5.513, 21.905], [10.494, 5.475, 18.35], [3.525, 8.276, 23.666], [8.778, 2.987, 21.713], [2.654, 7.7, 16.36], [8.68, 1.268, 17.988], [8.962, 3.967, 18.052], [8.085, 9.039, 17.674], [5.541, 8.246, 12.284], [0.105, 0.333, 18.243], [2.29, 2.591, 16.458], [6.91, 9.325, 14.868], [5.179, 4.406, 14.114], [10.408, 8.572, 13.932], [1.051, 8.127, 15.391], [6.542, 1.512, 15.792], [7.511, 0.597, 14.334], [7.756, 7.862, 16.057], [5.275, 5.918, 18.048], [0.191, 1.445, 14.426], [5.375, 8.23, 14.191], [9.452, 10.376, 13.843], [9.0, 7.397, 14.628], [1.5, 2.894, 14.642], [8.84, 2.183, 14.793], [7.092, 0.161, 18.644], [3.238, 0.702, 15.996]]}, "structure_after_r2SCAN": {"cell_angstrom": [10.5, 10.5, 29.0], "elements": "Si O O O O O O O O O Si Si O Si O O O O O Si O O Si Si Si O O Si O O O O O Si Si Si Si O O O Si O Si O O Si O Si O O O O O O O Si Si O O Si O Si Si O O Si O O O O O Si Hf Hf O Hf Hf O O O Hf O Hf O O O O O O O O O O O Hf Hf O O O O O O O O O O O Hf O O O Hf O Hf Hf O Hf O O Hf O Hf Hf O O Hf O O Hf O O Hf Hf O Hf O O O Hf O Hf O O Hf O O O O Sn Sn O O Sn O O Sn Sn O Sn Mg O O O O Mg O", "tags": "0100100000001111101000011001101000111101010101101010101100100110000111101112121222122222222111221122211212211212121112121222111221112121111212211111111111111111111111", "positions_angstrom": [[1.001, 0.464, 6.272], [2.359, 6.846, 10.658], [0.733, 9.462, 5.645], [10.414, 1.648, 5.931], [3.355, 8.938, 14.605], [9.079, 9.995, 8.609], [3.467, 5.588, 7.484], [7.79, 6.24, 5.284], [2.524, 7.428, 5.659], [0.857, 7.606, 7.597], [3.625, 1.691, 6.736], [9.263, 5.832, 5.867], [10.12, 2.504, 12.239], [2.814, 10.427, 14.328], [4.608, 2.723, 11.78], [6.664, 4.345, 11.96], [7.545, 6.786, 11.428], [1.061, 4.887, 7.834], [0.906, 8.984, 9.815], [0.24, 6.236, 8.227], [2.949, 3.075, 7.222], [9.174, 3.035, 7.964], [0.988, 7.881, 5.994], [7.834, 5.228, 11.318], [2.742, 5.299, 11.016], [4.939, 6.402, 5.336], [7.831, 2.153, 5.906], [9.744, 2.144, 10.635], [0.006, 6.525, 9.789], [4.55, 7.909, 7.416], [4.517, 0.489, 10.599], [6.599, 3.22, 7.964], [0.977, 0.293, 7.878], [2.572, 4.368, 8.097], [5.12, 4.138, 12.431], [0.122, 10.196, 9.128], [0.077, 4.085, 11.729], [7.332, 9.133, 10.454], [10.41, 6.859, 5.274], [5.827, 6.98, 15.396], [3.802, 6.824, 6.451], [8.196, 2.225, 10.112], [9.294, 2.764, 6.34], [7.884, 4.78, 9.722], [5.089, 1.95, 6.068], [6.41, 7.885, 11.068], [2.84, 4.323, 9.68], [7.906, 3.385, 8.941], [0.0, 3.522, 10.176], [3.947, 0.714, 7.969], [3.76, 0.597, 13.162], [9.305, 6.053, 7.491], [0.015, 0.809, 10.284], [6.349, 5.993, 7.446], [1.524, 4.714, 11.962], [4.839, 1.172, 12.146], [7.565, 9.588, 8.94], [6.233, 4.165, 5.509], [0.305, 7.85, 12.106], [6.339, 5.727, 5.839], [6.504, 0.295, 8.714], [4.998, 0.507, 9.135], [0.902, 7.596, 10.672], [2.498, 0.951, 5.824], [7.126, 8.416, 7.921], [6.422, 2.822, 6.377], [9.533, 4.225, 5.614], [9.284, 4.981, 12.031], [5.62, 7.299, 9.723], [4.168, 5.264, 11.72], [6.368, 0.878, 12.477], [5.906, 7.376, 8.151], [1.418, 3.051, 19.32], [5.128, 2.628, 19.332], [6.667, 6.814, 19.436], [8.435, 6.987, 23.003], [3.233, 10.384, 17.896], [1.431, 8.242, 21.418], [4.847, 0.866, 18.355], [1.435, 0.267, 21.613], [3.184, 9.654, 21.902], [4.934, 8.242, 21.42], [7.496, 2.862, 16.268], [-0.313, 5.838, 23.426], [3.184, 3.031, 23.373], [8.434, 5.515, 21.616], [-0.316, 8.277, 23.375], [4.932, 2.991, 21.417], [6.68, 3.03, 23.372], [6.684, 8.28, 23.378], [3.185, 0.59, 23.427], [3.13, 9.466, 19.72], [-0.215, 1.705, 19.389], [3.21, 6.194, 15.174], [3.184, 4.402, 21.902], [-0.316, 9.652, 21.904], [9.955, 9.472, 19.58], [6.82, 1.589, 19.81], [-0.315, 3.029, 23.371], [6.683, 0.59, 23.431], [1.435, 2.992, 21.417], [10.087, 6.912, 19.496], [-0.244, 4.287, 19.767], [3.185, 5.84, 23.429], [2.119, 1.587, 18.126], [8.433, 8.242, 21.42], [4.936, 0.266, 21.612], [8.259, 8.072, 19.254], [1.277, 6.713, 17.589], [4.933, 5.516, 21.613], [6.068, 3.236, 17.712], [6.684, 9.652, 21.906], [3.918, 8.489, 17.428], [1.436, 6.987, 23.0], [4.689, 7.595, 19.223], [6.856, 4.719, 15.981], [6.801, 5.259, 18.091], [8.433, 0.266, 21.617], [0.21, 1.193, 16.248], [4.935, 1.737, 23.0], [8.421, 6.578, 17.47], [8.434, 1.738, 23.002], [4.934, 6.987, 23.002], [6.682, 5.841, 23.426], [3.288, 3.666, 19.716], [4.734, 5.064, 15.768], [6.761, 4.161, 19.826], [-0.315, 0.59, 23.427], [1.435, 1.739, 23.0], [0.951, 3.92, 17.496], [3.001, 6.836, 19.678], [1.371, 7.967, 19.301], [6.683, 4.403, 21.902], [3.624, 3.579, 16.44], [-0.315, 4.403, 21.901], [1.269, 10.454, 13.725], [1.298, 9.445, 17.762], [6.698, 9.326, 19.737], [8.423, 2.666, 19.388], [1.437, 5.517, 21.61], [10.183, 5.477, 18.058], [3.18, 8.281, 23.372], [8.433, 2.991, 21.418], [2.439, 7.634, 16.124], [8.338, 1.315, 17.692], [8.622, 3.995, 17.791], [7.993, 9.118, 17.406], [5.428, 8.3, 12.195], [-0.314, 0.267, 17.968], [1.982, 2.592, 16.241], [6.654, 9.32, 14.781], [4.993, 4.166, 13.983], [10.217, 8.647, 13.791], [0.796, 8.185, 15.281], [6.231, 1.508, 15.594], [7.257, 0.566, 14.212], [7.555, 7.813, 15.858], [4.95, 5.932, 17.779], [-0.103, 1.459, 14.235], [5.125, 8.238, 14.076], [9.177, 10.384, 13.626], [8.78, 7.454, 14.376], [1.201, 2.908, 14.433], [8.545, 2.203, 14.561], [6.76, 0.188, 18.329], [2.919, 0.704, 15.762]]}, "run_times": ["melt and quench of 2 cells with the learned potential PET-MAD, 64 runs (166 atoms): 2,126 to 6,181 s each on 4 vCPUs (AMD EPYC, Intel Xeon).", "r²SCAN relaxation, 127 runs (166 atoms): 137 to 1,280 s each on 16 vCPUs (AMD EPYC, Intel Xeon).", "HSE06 single point, 4 runs (166 atoms): 487 to 764 s each on 16 vCPUs (AMD EPYC, Intel Xeon)."]}